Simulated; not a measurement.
{"material": "amorphous Al₂Mg₂O₅ on Si₃Ge", "family": "amorphous insulators on silicon, germanium and other cubic channels", "design": {"channel": "Si3Ge", "host": "Mg", "guest": "Al", "share": 0.5, "nitrogen": 0}, "what": "one cell of amorphous Al₂Mg₂O₅", "formula": "Al28Mg28O70", "method": "Quenched from the melt with the learned potential PET-MAD, which also gave the vibrations, and relaxed with its cell in r²SCAN (our DFT code). The gap with vibrations is from one snapshot, so its difference from the gap at rest is noisy. A gap is at Γ. It passes over one filled level for every 20 anions, and up to as many empty ones that are spread over fewer than ten atoms. The optical permittivity is from r²SCAN in VASP.", "check_against_measurements": {"summary": "This method failed its check, against internal photoemission from one group on 12 channels and photoemission from seven groups on silicon. Between channels, a change in the insulator's conduction edge over the channel's valence edge was 0.68 eV off (root mean square), where 0.5 was allowed and predicting no change gives 0.70. A change of insulator was 0.69 eV off for electrons, against 0.64, and 0.87 for holes, against 0.92. Without silica, both were about twice as far off as predicting no change. Against internal photoemission, the conduction edges of insulators other than silica lay 0.5 eV too low on silicon, on average, and 0.5 eV too high on germanium. Barriers for holes were 0.7 eV too high on average, and Al₂O₃'s and HfO₂'s on silicon 0.9 to 2.3 eV too high. Nine of the alloy channels weren't compared, SiGe among them. The channel's gap, which the barrier for electrons subtracts, is unchecked, as are the density, the permittivity and the bonds.", "properties": {}}, "caveats": ["By our own rule, a cell is partly crystallised if its cations' strongest Bragg peak is over half a perfect crystal's. Glassy ones have 0.15 to 0.4 of it, and some lie between.", "The hybrid's gaps of these glasses can miss those of real films by about 2 eV either way. Silica's is 9.9 eV against a measured 8.9 (Afanas'ev and Stesmans, 2000)."], "quench_ps": 13.8, "partly_crystallised": false, "density_g_cm3": 2.924, "optical_permittivity_zz": 2.74, "gap_ev": {"r2scan": 4.017, "hse06": 5.06, "dielectric_dependent_pbe0": 6.926, "dielectric_dependent_pbe0_with_vibrations": 6.629}, "cations": {"Al": {"anions_around": 4.214, "median_bond_angstrom": 1.78}, "Mg": {"anions_around": 4.571, "median_bond_angstrom": 2.019}}, "largest_force_left_ev_angstrom": 0.015, "structure_from_learned_potential": {"lattice_angstrom": [[11.295, 0.0, 0.0], [0.0, 11.295, 0.0], [0.0, 0.0, 11.295]], "sites_fractional": [["Al", 0.7623, 0.8271, 0.4396], ["O", 0.155, 0.4577, 0.0427], ["O", 0.4119, 0.4758, 0.7758], ["O", 0.7489, 0.95, 0.0876], ["O", 0.8908, 0.2372, 0.4676], ["Al", 0.6638, 0.8335, 0.1538], ["Mg", 0.0871, 0.0441, 0.3337], ["Mg", 0.4714, 0.7175, 0.7152], ["O", 0.4264, 0.0688, 0.9156], ["Al", 0.0524, 0.8228, 0.4681], ["Mg", 0.5726, 0.5815, 0.175], ["O", 0.9635, 0.0805, 0.2241], ["O", 0.1547, 0.4982, 0.77], ["Al", 0.7032, 0.6154, 0.6036], ["O", 0.9405, 0.0981, 0.9019], ["Al", 0.2505, 0.1155, 0.1173], ["Al", 0.8576, 0.8055, 0.7013], ["O", 0.0794, 0.2765, 0.7081], ["Al", 0.5066, 0.9444, 0.3526], ["Al", 0.6264, 0.1572, 0.4334], ["Al", 0.2884, 0.574, 0.7906], ["Al", 0.8622, 0.5646, 0.0965], ["O", 0.9101, 0.897, 0.4171], ["Mg", 0.2257, 0.3159, 0.259], ["Mg", 0.8908, 0.9231, 0.2122], ["O", 0.5357, 0.2557, 0.7418], ["O", 0.6083, 0.7176, 0.0691], ["Al", 0.448, 0.3692, 0.6739], ["Mg", 0.7954, 0.9956, 0.912], ["O", 0.7593, 0.7841, 0.2727], ["Al", 0.4536, 0.9811, 0.0527], ["O", 0.5861, 0.3394, 0.2083], ["Mg", 0.6912, 0.1004, 0.1626], ["O", 0.992, 0.8389, 0.0946], ["O", 0.7736, 0.8846, 0.5975], ["O", 0.5291, 0.9015, 0.2027], ["O", 0.7, 0.4598, 0.9007], ["Mg", 0.3597, 0.9418, 0.8157], ["Al", 0.4536, 0.2129, 0.8765], ["O", 0.9577, 0.444, 0.5627], ["Mg", 0.9604, 0.1616, 0.0646], ["O", 0.3543, 0.9274, 0.39], ["O", 0.4874, 0.098, 0.3947], ["Mg", 0.2188, 0.3128, 0.9866], ["Al", 0.2258, 0.2304, 0.7294], ["O", 0.3262, 0.2616, 0.1184], ["O", 0.5231, 0.3086, 0.9779], ["O", 0.6712, 0.1045, 0.5736], ["O", 0.9869, 0.7531, 0.6268], ["O", 0.2017, 0.5042, 0.2552], ["O", 0.0446, 0.3306, 0.267], ["O", 0.3396, 0.2708, 0.3772], ["Al", 0.3219, 0.1095, 0.3932], ["Mg", 0.7263, 0.3677, 0.0625], ["O", 0.3063, 0.9747, 0.1097], ["O", 0.4511, 0.5515, 0.0655], ["O", 0.5433, 0.6509, 0.8542], ["O", 0.1628, 0.8794, 0.5727], ["Mg", 0.2794, 0.5695, 0.1006], ["O", 0.8029, 0.2257, 0.1176], ["Mg", 0.7991, 0.6063, 0.3146], ["O", 0.9635, 0.595, 0.2146], ["Mg", 0.1354, 0.7745, 0.7367], ["Al", 0.0526, 0.4585, 0.1718], ["Mg", 0.871, 0.216, 0.2874], ["O", 0.1386, 0.1575, 0.0188], ["Mg", 0.0358, 0.3399, 0.4445], ["Mg", 0.9404, 0.1722, 0.7451], ["O", 0.673, 0.0397, 0.799], ["Al", 0.4732, 0.5819, 0.4664], ["O", 0.4402, 0.4437, 0.5339], ["O", 0.6121, 0.8816, 0.4443], ["O", 0.7296, 0.462, 0.6293], ["O", 0.7947, 0.442, 0.3751], ["O", 0.3255, 0.281, 0.6242], ["O", 0.7645, 0.6806, 0.7292], ["O", 0.4483, 0.8843, 0.6693], ["Mg", 0.0699, 0.7385, 0.2168], ["O", 0.2231, 0.1202, 0.2665], ["Al", 0.1309, 0.03, 0.6062], ["Al", 0.3142, 0.3602, 0.4936], ["Al", 0.9528, 0.7767, 0.9588], ["Mg", 0.3273, 0.8188, 0.5415], ["O", 0.295, 0.6927, 0.6888], ["O", 0.1942, 0.8926, 0.8562], ["O", 0.5557, 0.6512, 0.5778], ["Al", 0.8001, 0.3638, 0.5137], ["Mg", 0.0417, 0.5242, 0.9175], ["O", 0.3089, 0.2704, 0.8526], ["Al", 0.644, 0.4073, 0.3349], ["O", 0.7903, 0.2639, 0.73], ["O", 0.1848, 0.1056, 0.4815], ["Al", 0.0387, 0.4249, 0.6982], ["O", 0.0709, 0.6968, 0.8986], ["O", 0.936, 0.4378, 0.0542], ["O", 0.207, 0.0787, 0.7338], ["Al", 0.2037, 0.5751, 0.3965], ["Mg", 0.9537, 0.6122, 0.5337], ["O", 0.5664, 0.546, 0.3461], ["Al", 0.6677, 0.1675, 0.7174], ["O", 0.1159, 0.873, 0.3271], ["O", 0.0786, 0.6674, 0.4248], ["Mg", 0.8477, 0.0509, 0.5159], ["O", 0.6441, 0.3091, 0.4588], ["O", 0.3109, 0.6459, 0.9286], ["Mg", 0.2162, 0.784, 0.9845], ["O", 0.8841, 0.8601, 0.845], ["Mg", 0.6108, 0.9424, 0.6282], ["Mg", 0.1076, 0.0363, 0.8869], ["Mg", 0.2736, 0.8672, 0.2457], ["O", 0.7309, 0.102, 0.3335], ["Al", 0.4852, 0.2606, 0.122], ["O", 0.1843, 0.4397, 0.4796], ["O", 0.3375, 0.652, 0.4324], ["Al", 0.4664, 0.6975, 0.9815], ["Al", 0.7828, 0.4158, 0.7758], ["O", 0.4338, 0.8489, 0.965], ["O", 0.9282, 0.458, 0.8004], ["O", 0.5243, 0.111, 0.1215], ["Mg", 0.7082, 0.6479, 0.8934], ["O", 0.9796, 0.0493, 0.6291], ["O", 0.732, 0.5223, 0.1649], ["O", 0.7919, 0.6689, 0.4809], ["O", 0.23, 0.7295, 0.1503], ["O", 0.8464, 0.6685, 0.9891], ["Mg", 0.5199, 0.4753, 0.9143]]}, "structure_after_r2scan": {"lattice_angstrom": [[11.168, 0.032, 0.017], [0.032, 11.599, -0.008], [0.017, -0.008, 11.204]], "sites_fractional": [["Al", 0.7614, 0.8218, 0.4405], ["O", 0.1528, 0.4583, 0.0366], ["O", 0.4079, 0.4721, 0.7826], ["O", 0.7543, 0.9483, 0.0899], ["O", 0.89, 0.2462, 0.4652], ["Al", 0.6668, 0.8341, 0.1539], ["Mg", 0.098, 0.0443, 0.3337], ["Mg", 0.4741, 0.7205, 0.7158], ["O", 0.4237, 0.0673, 0.9182], ["Al", 0.0518, 0.824, 0.4674], ["Mg", 0.5713, 0.5884, 0.1786], ["O", 0.9684, 0.0783, 0.2272], ["O", 0.1527, 0.5029, 0.765], ["Al", 0.704, 0.611, 0.6041], ["O", 0.944, 0.0936, 0.8994], ["Al", 0.2561, 0.1216, 0.1187], ["Al", 0.8564, 0.8007, 0.7026], ["O", 0.0772, 0.2792, 0.7103], ["Al", 0.5049, 0.9409, 0.3531], ["Al", 0.6227, 0.1563, 0.4331], ["Al", 0.2883, 0.5754, 0.7897], ["Al", 0.8597, 0.5672, 0.0973], ["O", 0.9069, 0.8919, 0.4157], ["Mg", 0.2275, 0.3245, 0.2555], ["Mg", 0.8986, 0.9233, 0.2157], ["O", 0.5316, 0.2505, 0.7391], ["O", 0.6068, 0.7205, 0.0724], ["Al", 0.4432, 0.3665, 0.6805], ["Mg", 0.7984, 0.9943, 0.9105], ["O", 0.7564, 0.7775, 0.2741], ["Al", 0.4541, 0.9809, 0.0575], ["O", 0.5901, 0.3375, 0.2062], ["Mg", 0.6929, 0.0972, 0.1618], ["O", 0.9931, 0.8352, 0.0953], ["O", 0.7727, 0.8809, 0.6012], ["O", 0.534, 0.9092, 0.1993], ["O", 0.6989, 0.4587, 0.9023], ["Mg", 0.364, 0.9379, 0.8203], ["Al", 0.4523, 0.2078, 0.8765], ["O", 0.9568, 0.4495, 0.5629], ["Mg", 0.9632, 0.1558, 0.0647], ["O", 0.3641, 0.8932, 0.3886], ["O", 0.4796, 0.0931, 0.3977], ["Mg", 0.2166, 0.3134, 0.9833], ["Al", 0.2231, 0.2276, 0.7258], ["O", 0.328, 0.2655, 0.116], ["O", 0.5211, 0.3062, 0.9734], ["O", 0.6699, 0.1031, 0.5732], ["O", 0.9885, 0.7546, 0.6257], ["O", 0.1997, 0.506, 0.2505], ["O", 0.045, 0.3343, 0.2621], ["O", 0.3449, 0.2872, 0.3763], ["Al", 0.3237, 0.1364, 0.3953], ["Mg", 0.7419, 0.3691, 0.0672], ["O", 0.3058, 0.9807, 0.118], ["O", 0.4515, 0.5548, 0.0669], ["O", 0.5431, 0.6505, 0.8544], ["O", 0.1631, 0.88, 0.5724], ["Mg", 0.2774, 0.5713, 0.0966], ["O", 0.8063, 0.221, 0.117], ["Mg", 0.7964, 0.6035, 0.3173], ["O", 0.9646, 0.5944, 0.2132], ["Mg", 0.1373, 0.7768, 0.7359], ["Al", 0.0507, 0.4596, 0.1681], ["Mg", 0.8718, 0.2099, 0.2885], ["O", 0.1411, 0.1588, 0.0199], ["Mg", 0.0281, 0.3512, 0.4376], ["Mg", 0.9414, 0.1702, 0.7414], ["O", 0.6741, 0.0444, 0.801], ["Al", 0.4715, 0.5789, 0.471], ["O", 0.4401, 0.4465, 0.5431], ["O", 0.618, 0.8894, 0.4435], ["O", 0.7254, 0.4602, 0.6308], ["O", 0.7881, 0.4446, 0.3781], ["O", 0.3209, 0.2838, 0.6205], ["O", 0.768, 0.6758, 0.7286], ["O", 0.4503, 0.8825, 0.6723], ["Mg", 0.0692, 0.737, 0.2196], ["O", 0.2268, 0.1345, 0.269], ["Al", 0.1337, 0.0275, 0.6045], ["Al", 0.3129, 0.3714, 0.4957], ["Al", 0.9514, 0.7756, 0.959], ["Mg", 0.3291, 0.8135, 0.5405], ["O", 0.2972, 0.6927, 0.6886], ["O", 0.1947, 0.8927, 0.8565], ["O", 0.5565, 0.6522, 0.5771], ["Al", 0.794, 0.3635, 0.5135], ["Mg", 0.0387, 0.5291, 0.9127], ["O", 0.3077, 0.266, 0.8492], ["Al", 0.6388, 0.4058, 0.3357], ["O", 0.7888, 0.2637, 0.7296], ["O", 0.1965, 0.1017, 0.4837], ["Al", 0.0381, 0.4244, 0.6976], ["O", 0.0707, 0.6981, 0.8962], ["O", 0.9287, 0.4395, 0.0555], ["O", 0.203, 0.0803, 0.7341], ["Al", 0.2015, 0.576, 0.3922], ["Mg", 0.9579, 0.6144, 0.536], ["O", 0.5611, 0.5408, 0.3476], ["Al", 0.6671, 0.1675, 0.717], ["O", 0.1148, 0.8758, 0.3252], ["O", 0.0783, 0.6718, 0.4198], ["Mg", 0.8418, 0.0401, 0.5139], ["O", 0.6396, 0.3053, 0.4575], ["O", 0.3102, 0.6483, 0.9278], ["Mg", 0.2131, 0.7818, 0.983], ["O", 0.881, 0.8572, 0.8459], ["Mg", 0.6101, 0.944, 0.6278], ["Mg", 0.114, 0.037, 0.8885], ["Mg", 0.2761, 0.8617, 0.2451], ["O", 0.7304, 0.1027, 0.3342], ["Al", 0.4894, 0.2609, 0.1192], ["O", 0.1799, 0.4446, 0.4758], ["O", 0.3354, 0.6435, 0.4336], ["Al", 0.4662, 0.6994, 0.9823], ["Al", 0.7805, 0.4117, 0.7765], ["O", 0.4324, 0.8493, 0.9695], ["O", 0.9264, 0.4543, 0.8017], ["O", 0.5241, 0.1138, 0.1211], ["Mg", 0.7092, 0.6411, 0.8915], ["O", 0.9801, 0.0525, 0.6193], ["O", 0.7295, 0.5251, 0.1661], ["O", 0.7929, 0.6676, 0.4827], ["O", 0.2304, 0.7284, 0.1499], ["O", 0.8478, 0.6664, 0.9874], ["Mg", 0.5184, 0.4738, 0.9201]]}, "run_times": ["r²SCAN and HSE06 on the channel's crystal in our DFT code (8 atoms): 120 s on 16 vCPUs (Intel Xeon).", "melt, quench and vibrations of the glass with PET-MAD, 6 runs (126 atoms): 1,269 to 2,663 s each on 4 vCPUs (AMD EPYC, Intel Xeon).", "r²SCAN relaxation of the glass in our DFT code, 6 runs (126 atoms): 90 to 244 s each on 16 vCPUs (AMD EPYC, Intel Xeon).", "levels of the glass in our DFT code, once with HSE06 and twice with dielectric-dependent PBE0, 6 runs (126 atoms): 185 to 324 s each on 16 vCPUs (AMD EPYC).", "melt and quench of the insulator on the channel with PET-MAD, 10 runs (248 atoms): 538 to 3,860 s each on 16 vCPUs (AMD EPYC, Intel Xeon).", "r²SCAN relaxation of the stack in our DFT code, 10 runs (248 atoms): 122 to 525 s each on 16 vCPUs (AMD EPYC, Intel Xeon)."]}